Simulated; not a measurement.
{"formula": "Sr2ZnP2", "space_group": "Ibam", "property": "point defect", "of": {"defect": "La on Sr's site"}, "method": {"name": "HSE06 supercell at one k-point, with the atoms held where r²SCAN+rVV10 left them after a search in PBEsol, and corrected for its size", "program": "VASP 6.6.1, with our DFT code for the band gap and the permittivities, and pydefect 0.10.1 for the correction"}, "notes": ["Charges from +1 to −1 were calculated, in a supercell of 50 atoms whose images lie 11.6 Å apart. There, at one mean-value k-point, away from Γ, VASP relaxed ten defect structures with PBEsol, and then, with r²SCAN+rVV10, the best at each charge that the defect held. A relaxation stops, often at its first step in the second functional, once it is predicted to gain under 4 meV more in the first or 8 meV in the second, and that gain is counted. One that runs out of steps may have up to 50 meV left. The size correction (after Kumagai and Oba) uses a static permittivity of 14 to 21 by axis.", "Only the nearest neighbours are listed, so longer bonds may be left out."], "caution": "Some of these results are doubtful; see the notes after them.", "values": {"host_band_gap_eV": 1.4, "stable_charges": [1, 0], "transition_levels": [{"charges": "+1/0", "above_valence_band_eV": null, "below_conduction_band_eV": null}]}, "structure": {"cell": {"a": 6.443, "b": 12.456, "c": 6.173}, "sites": [["Sr", "8j", 0.1912, 0.3594, 0], ["Zn", "4a", 0, 0, 0.25], ["P", "8j", 0.2089, 0.1109, 0]], "relaxed_in": "r²SCAN+rVV10", "starting_structure": "a calculated one from the Open Quantum Materials Database"}, "ground_state": {"method": "r²SCAN+rVV10", "program": "our DFT code", "energy_above_hull_meV_per_atom": 0, "magnetic_order": "none"}, "notes_on_the_results": {"notes": ["VASP then ran HSE06 on two of the defect's structures and on the perfect cell, with the atoms held. Those are the states that were stable in r²SCAN or might become so, with any other spin that lay lowest in PBEsol but that neither of the two could hold, and the hybrid hasn't tested any other charge. The valence-band top is the perfect cell's highest level, moved by r²SCAN's step from its k-point to the true top, and the gap of 1.4 eV is HSE06's by our DFT code.", "A carrier is widely spread in the hybrid. In so small a cell its exchange with itself and the size correction then make its level too deep, so that isn't settled.", "As the Fermi level rises through the gap, the defect's charge goes from +1 to 0. (+1/0) isn't settled, and came out 1.26 eV above the valence-band top and 0.13 eV below the conduction-band bottom. No negative state was found to be stable in the gap.", "Counting from the valence-band top, the study from r²SCAN+rVV10's energies, in the same gap, has (+1/0) shallow, about 0.028 eV from the conduction-band bottom by a hydrogen-like model.", "At a charge of +1, it has 6 P at 3.04 to 3.20 Å, 2 Zn at 3.05 Å and 6 Sr at 4.02 to 4.30 Å, where Sr had 2 Zn at 3.07 Å, 6 P at 3.10 to 3.36 Å and 6 Sr at 3.95 to 4.22 Å. At a charge of 0, with one unpaired electron, it has 2 Zn at 3.03 Å, 6 P at 3.04 to 3.18 Å and 6 Sr at 4.03 to 4.31 Å, where Sr had 2 Zn at 3.07 Å, 6 P at 3.10 to 3.36 Å and 6 Sr at 3.95 to 4.22 Å.", "At a charge of 0 a carrier has a wide orbital, which in so small a cell gains up to 0.11 eV too much by exchange with itself, so it may be bound that much less.", "Where La has a partly filled d or f shell, its levels are less sure, since its structures and spins come from semilocal functionals, and a hybrid too can misplace such a shell. At a charge of −1 the extra electrons spread widely from each of the search's usual starting structures that settled in PBEsol, whose conduction band lies too low. So four distorted starting structures were relaxed again at a k-point where that band lies 0.49 eV higher. None gave a settled structure with those electrons localised in the gap. A DX centre isn't ruled out.", "The remaining notes are on the crystal's structure and ground state.", "At its size, the gap in r²SCAN+rVV10 is typically 20 to 40% too narrow, by our tests, and can be under half the real one."], "on_the_method": {"known_error": "Twenty donors' levels were 0.13 eV from measured ones on average, but the eight deeper than 0.1 eV were 0.3 off and the worst 1.2."}}, "run_times": {"this_property": ["Our DFT code, r²SCAN single point, 2 runs (10 atoms): 10 s (36 k-points) and 14 s (147 k-points) on 4 vCPUs (AMD EPYC).", "Our DFT code, r²SCAN single point with band energies, 2 runs (10 atoms, 36 k-points): 8 s (bands at 8 k-points) and 21 s (bands at 63 k-points) on 4 vCPUs (AMD EPYC).", "Our DFT code, HSE06 single point with band energies (10 atoms, 75 k-points, bands at 1 k-point): 2.1 min on 16 vCPUs (Intel Xeon).", "Our DFT code, r²SCAN single point with band energies (10 atoms, 75 k-points, bands at 4 k-points): 10 s on 4 vCPUs (Intel Xeon).", "Our DFT code, r²SCAN DFPT Γ-point phonons, permittivity and Born charges with their ground state (10 atoms, 96 k-points, further k-points of its own for the field's response): 40 s on 16 vCPUs (Intel Xeon).", "pydefect, finite-size charge corrections, 10 runs: 1 to 2 s each on 4 vCPUs (AMD EPYC), summing to 11 s.", "Its runs, timed or not, include those on the perfect crystal, and the semilocal search for the defect's structures."]}}